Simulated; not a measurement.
{"formula": "Li3Tl(NO3)4", "space_group": "R32", "property": "orbital make-up of the electronic states", "method": {"name": "r²SCAN, with Löwdin's projections of the states", "program": "our DFT code", "known_error": "In our tests on 61 crystals, our DFT code and VASP agreed within 0.05 eV on a centre and 1 point on a share nine times in ten, but another choice of orbitals often changes a share by 10 to 60% of itself, and typically moves a centre by 0.1 eV, or by 0.3 for an early metal's d and 0.7 for a metal's p."}, "notes": ["Our DFT code projects the states on free atoms' orbitals, made orthogonal by Löwdin's method, and our own script averages over energy, so counts and shares are approximate.", "A shell's centre is the mean energy of the middle 80% of its filled states, over all its element's atoms, and its marks are the means around their 10% and 90% points. Its count includes its share of the bonds, so a formally empty shell has one too.", "Energies are from the valence-band top, and states are counted down to −12 eV, or −17 for Tl 6s. A shell may have gaps between its marks, so its centre is a mean and needn't be a level. Weight in a distant band can pull a mark far out, and the centre too.", "The shares of the highest filled and the lowest empty state are means over any states that are degenerate with them. Those within 0.3 eV can differ, since a flatter band nearby can outweigh that state.", "The rest of the states lies in shells that aren't named, such as most elements' outer s, or in no orbital, as between the atoms. Most metals' empty p shells aren't projected on, so their neighbours' counts and shares take in part of that weight.", "These states are calculated without spin–orbit coupling, which would split Tl 6p.", "The remaining notes are on the crystal's structure and ground state.", "The gap in r²SCAN is typically 20 to 30% too narrow, by our tests."], "caution": "Some of these results are doubtful; see the notes after them.", "values": {"filled_shells": {"Tl 6s": {"electrons_per_atom": 1.9, "centre_eV": -2.08, "lower_mark_eV": -5.1, "upper_mark_eV": -0.1}, "Tl 6p": {"electrons_per_atom": 0.5, "centre_eV": -5.22, "lower_mark_eV": -10.6, "upper_mark_eV": -2.0}, "N 2p": {"electrons_per_atom": 1.8, "centre_eV": -8.12, "lower_mark_eV": -8.9, "upper_mark_eV": -7.5}, "O 2p": {"electrons_per_atom": 4.5, "centre_eV": -3.51, "lower_mark_eV": -8.7, "upper_mark_eV": -0.7}}, "shares_within_0.3_eV_of_the_valence_band_top_percent": {"O 2p": 79, "Tl 6s": 18, "N 2p": 1, "the rest": 2}, "shares_within_0.3_eV_of_the_conduction_band_bottom_percent": {"O 2p": 53, "N 2p": 39, "Tl 6p": 4, "Tl 6s": 1, "the rest": 3}, "shares_of_the_highest_filled_state_percent": {"O 2p": 91, "Tl 6s": 8, "N 2p": 1}, "shares_of_the_lowest_empty_state_percent": {"O 2p": 51, "N 2p": 40, "Tl 6p": 5, "the rest": 4}}, "structure": {"cell": {"a": 9.782, "c": 8.291}, "sites": [["Li", "9d", 0.538, 0, 0], ["Tl", "3a", 0, 0, 0], ["N", "3b", 0, 0, 0.5], ["N", "9e", 0.4577, 0, 0.5], ["O", "9e", 0.5866, 0, 0.5], ["O", "9e", 0.8718, 0, 0.5], ["O", "18f", 0.0004, 0.2113, 0.7937]], "relaxed_in": "r²SCAN", "starting_structure": "a calculated one from the Alexandria database"}, "ground_state": {"method": "r²SCAN", "program": "our DFT code", "energy_above_hull_meV_per_atom": 38, "magnetic_order": "none"}, "notes_on_the_results": {"notes": ["What a shell has below the lowest energy that is counted, as in the 2s bands of N, O and F, is left out, so its count can be short. That limit may run through a band here, so the marks and centres of Tl 6p may depend on it."]}, "run_times": {"this_property": ["Our DFT code, r²SCAN single point with density of states (20 atoms, 5×5×5 k-mesh, 10×10×10 k-mesh for the density of states): 36 s on 16 vCPUs (Intel Xeon)."]}}